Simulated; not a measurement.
{"formula": "Y2Te4SO14", "space_group": "P-1", "property": "effective masses", "method": {"name": "r²SCAN without spin–orbit coupling or phonons, as the bare bands' conductivity masses, averaged over each edge's carriers at 300 K", "program": "The DFT code and BoltzTraP2 26.3.1", "known_error": "We have no test on bands as narrow as its holes', whose masses depend strongly on the functional, and whose real carriers often hop as small polarons, while in our tests the electrons' masses of 12 semiconductors were 8% off HSE06's."}, "notes": ["A carrier's mass is the harmonic mean over directions.", "The distance to the next band is the least at one k-point, among the states within 0.1 eV of the edge.", "Spin–orbit coupling on its heavy atoms can change the masses markedly.", "Coordinates of k are in the reciprocal axes of the conventional cell.", "The remaining notes are on the crystal's structure and ground state.", "The gap in r²SCAN is typically 20 to 30% too narrow, by our tests."], "caution": "Some of these results are doubtful; see the notes after them.", "values": {"electron_mass_mₑ": 2.4, "electron_masses_by_direction_mₑ": {"at 12° from [01−1]": 1.5, "at 18° from [111]": 2.4, "at 24° from the normal to the bc plane": 6.5}, "electron_density_of_states_mass_mₑ": 3.9, "effective_density_of_conduction_states_at_300_K_per_cm3": 2e+20, "conduction_bottom_at": "near k = (−0.38, 0.19, 0.27)", "distance_to_the_next_conduction_band_eV": 0.13, "hole_mass_mₑ": 6.9, "hole_masses_by_direction_mₑ": {"at 13° from a": 4.5, "at 15° from b": 7.7, "at 13° from the normal to the ab plane": 12}, "hole_density_of_states_mass_mₑ": 9.8, "effective_density_of_valence_states_at_300_K_per_cm3": 7.7e+20, "valence_top_at": "near k = (−0.07, 0.33, 0.4)", "distance_to_the_next_valence_band_eV": 0.0}, "structure": {"cell": {"a": 6.834, "b": 9.37, "c": 9.928, "alpha": 90.16, "beta": 72.75, "gamma": 88.7}, "sites": [["Y", "2i", 0.1302, 0.1963, 0.4204], ["Y", "2i", 0.2535, 0.9787, 0.7196], ["Te", "2i", 0.1251, 0.2525, 0.0432], ["Te", "2i", 0.265, 0.897, 0.2145], ["Te", "2i", 0.4274, 0.6364, 0.8576], ["Te", "2i", 0.4435, 0.6958, 0.4586], ["S", "2i", 0.0195, 0.4534, 0.7155], ["O", "2i", 0.0224, 0.9242, 0.3673], ["O", "2i", 0.0256, 0.3797, 0.5827], ["O", "2i", 0.084, 0.4041, 0.2814], ["O", "2i", 0.0842, 0.1225, 0.1941], ["O", "2i", 0.0936, 0.6276, 0.1603], ["O", "2i", 0.1786, 0.114, 0.9047], ["O", "2i", 0.2216, 0.8098, 0.563], ["O", "2i", 0.2262, 0.7815, 0.8811], ["O", "2i", 0.233, 0.4756, 0.7182], ["O", "2i", 0.359, 0.1643, 0.562], ["O", "2i", 0.3942, 0.7342, 0.2794], ["O", "2i", 0.4049, 0.0278, 0.2927], ["O", "2i", 0.4224, 0.2544, 0.0443], ["O", "2i", 0.4382, 0.3177, 0.329]], "relaxed_in": "r²SCAN", "starting_structure": "a calculated one from the Open Quantum Materials Database"}, "ground_state": {"method": "r²SCAN", "program": "dft", "energy_above_hull_meV_per_atom": 0, "magnetic_order": "none"}, "notes_on_the_results": {"notes": ["HSE06 puts the valence top at zone-boundary point k = (0, 0.5, −0.5), so the holes' masses may differ from these."]}, "run_times": {"this_property": ["r²SCAN single point with band energies, 6 runs (42 atoms, 20 k-points): from 11 s (bands at 2 k-points) to 2.3 min (bands at 320 k-points) on 16 vCPUs (AMD EPYC), summing to 8.1 min.", "BoltzTraP2, band interpolation and Boltzmann transport (42 atoms, 12 bands, 553 irreducible k-points): 7 s on 4 vCPUs (AMD EPYC).", "Together these used 2.2 vCPU-hours."]}}